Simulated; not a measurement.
{"formula": "As2Se2S", "space_group": "C2/m", "property": "point defect", "of": {"defect": "Sm on As's site", "site": ["As", "4i", 0.2938, 0, 0.8689]}, "method": {"name": "r²SCAN+rVV10 supercell at one k-point, searched from several starting structures in PBEsol, corrected for its size, and set against HSE06's band edges, with the 4f electrons of Sm held in the core, as many as Sm³⁺ has", "program": "VASP 6.6.1, with our DFT code for the band edges and the permittivity, and pydefect 0.10.1 for the correction", "known_error": "This sort of defect wasn't checked systematically, but donors' levels deeper than 0.1 eV were 0.4 eV from measured ones on average, and anion vacancies' 0.6 eV; any level at which the 4f shell of Sm gains or loses an electron is missing, and so is any charge that needs one; formation energies were 0.5 eV off for Schottky and Frenkel pairs, nearly all in halides, and a like calculation of neutral oxygen vacancies was 0.8 eV off."}, "notes": ["Charges from +2 to −2 were calculated, in a supercell of 50 atoms whose images lie 9.5 Å apart. There, at one mean-value k-point, away from Γ, VASP relaxed 19 defect structures with PBEsol, and then, with r²SCAN+rVV10, the best at each charge that the defect held. A relaxation stops, often at its first step in the second functional, once it is predicted to gain under 4 meV more in the first or 8 meV in the second, and that gain is counted. One that runs out of steps may have up to 50 meV left. The size correction (after Kumagai and Oba) uses a static permittivity of 11 to 180 by axis. Of two sites it is on the one that is lowest at a charge of 0, by 0.17 eV in PBEsol. Its other charges were started only there, and on another site its levels may differ.", "The 4f electrons of Sm are held in the core, so any band edge, level or trapping that they would bring is left out."], "caution": "Some of these results are doubtful; see the notes after them.", "values": {"host_band_gap_eV": 1.11, "stable_charges": [0, -2], "further_charges_may_be_stable": true, "transition_levels": [{"charges": "0/-2", "above_valence_band_eV": 0.81, "below_conduction_band_eV": 0.3}], "formation_energy_with_fermi_level_at_valence_band_top_eV": {"0": 0.66, "-2": 2.27}, "formation_energy_with_fermi_level_in_mid_gap_eV": 0.66, "growth_for_these_energies": {"favours_the_defect": "most", "chemical_potentials_from_elements_at_0_K_eV": {"Sm": -5.68, "As": -0.04}, "in_equilibrium_with": ["the phases into which the crystal would decompose, in its place", "solid As₂Se₃ from the Materials Project", "solid As₂SeS₂ from our own calculations", "solid As₄S₄ from the Materials Project", "solid Sm₁₀S₁₉ from the Materials Project"]}}, "structure": {"cell": {"a": 13.73, "b": 3.672, "c": 9.455, "beta": 95.85}, "sites": [["As", "4i", 0.1076, 0, 0.4223], ["As", "4i", 0.2938, 0, 0.8689], ["Se", "4i", 0.2672, 0, 0.3302], ["Se", "4i", 0.4758, 0, 0.7204], ["S", "4i", 0.1431, 0, 0.9568]], "relaxed_in": "r²SCAN+rVV10", "starting_structure": "a calculated one, made by putting other elements into a structure from the Materials Project or the Crystallography Open Database and relaxing it with the learned potential PET-OMat"}, "ground_state": {"method": "r²SCAN+rVV10", "program": "our DFT code", "energy_above_hull_meV_per_atom": 36, "magnetic_order": "none"}, "notes_on_the_results": {"notes": ["Aligned by the mean electrostatic potential, HSE06's valence-band top lies 0.15 eV below r²SCAN+rVV10's, and its conduction-band bottom 0.18 eV above r²SCAN+rVV10's, whose gap is 0.77 eV with the supercell's settings. Unless it is said below, a deep level stays put while those edges move, so its depth changes by that edge's shift.", "The level (0/−2) is where those two charges cross, but the charge −1 may be stable between them, since its hole might trap itself in so polar a crystal, and no distortion that would trap it was calculated. The charge of 0 may not be stable at all, since the state at a charge of −1 may lie lower.", "At a charge of 0, it has 3 S at 2.73 Å and 3 Se at 2.90 Å, where As had 3 S at 2.31 to 2.56 Å and 3 Se at 2.70 to 2.99 Å, and lies 0.3 Å off the site. At a charge of −2, it has 3 S at 2.75 to 2.80 Å and 3 Se at 2.82 to 2.91 Å, where As had 3 S at 2.31 to 2.56 Å and 3 Se at 2.70 to 2.99 Å, and lies 0.4 Å off the site, and one As atom has moved 0.7 Å away from the defect's site.", "The competing phases have Sm only as trivalent, so a real phase with another valence could raise the defect's least cost. These energies put the crystal 36 meV per atom above its competing phases of other formulas, so it is taken as level with them, which narrows the chemical potentials' range or fixes them.", "These further numbers aren't settled. With a calculated band mass of 0.48 free-electron masses, a hydrogen-like model would bind the hole at a charge of −1 by roughly 0.013 eV.", "With the Fermi level at the valence-band top, the formation energy is 1.93 eV at a charge of +2 and 2.66 eV at +1. By these runs those charges are never stable, and in a larger cell the defect may not keep them.", "By this method, the last two electrons at a charge of −2 leave the spin as it was, and this Sm's bonds about as long. So they may be a pair that the perfect crystal would trap too, which wasn't calculated, and that charge may not be the defect's own. An electron that might trap itself beside it wasn't sought. Only the nearest neighbours are listed, so longer bonds may be left out.", "The remaining notes are on the crystal's structure and ground state.", "Another structure of this formula, one from our own calculations in space group P1, whose strongest bonds, judged by their lengths, form layers, lies 34 meV per atom below the crystal.", "At its size, the gap in r²SCAN+rVV10 is typically 20 to 40% too narrow, by our tests, and can be under half the real one."]}, "run_times": {"this_property": ["Our DFT code, r²SCAN single point, 2 runs (10 atoms): 9 s (40 k-points) and 16 s (160 k-points) on 4 vCPUs (AMD EPYC).", "Our DFT code, r²SCAN single point with band energies (10 atoms, 108 k-points, bands at 159 k-points): 14 s on 16 vCPUs (AMD EPYC).", "Our DFT code, r²SCAN single point with band energies, 4 runs (10 atoms): from 14 s (108 k-points, bands at 20 k-points) to 19 s (96 k-points, bands at 4 k-points) on 4 vCPUs (AMD EPYC), summing to 66 s.", "Our DFT code, HSE06 single point with band energies (10 atoms, 81 k-points, bands at 10 k-points): 3.9 min on 16 vCPUs (AMD EPYC).", "Our DFT code, r²SCAN DFPT Γ-point phonons, permittivity and Born charges with their ground state (10 atoms, 108 k-points, 525-point k-mesh for the density and further k-points of its own for the field's response): 4.3 min on 16 vCPUs (AMD EPYC).", "Our DFT code, r²SCAN DFPT Γ-point phonons with their ground state (10 atoms, 432 k-points): 2.0 min on 16 vCPUs (AMD EPYC).", "pydefect, finite-size charge corrections, 17 runs: 3 to 4 s each on 4 vCPUs (AMD EPYC), summing to 60 s.", "Its runs, timed or not, include those on the perfect crystal, and any on an element, but not those behind its hull of competing phases."]}}